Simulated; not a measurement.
{"formula": "La5ScSe6", "space_group": "C2/m", "property": "orbital make-up of the electronic states", "method": {"name": "r²SCAN+rVV10, with Löwdin's projections of the states", "program": "our DFT code", "known_error": "In our tests on 61 crystals, our DFT code and VASP agreed within 0.05 eV on a centre and 1 point on a share nine times in ten, but another choice of orbitals often changes a share by 10 to 60% of itself, and typically moves a centre by 0.1 eV, or by 0.3 for an early metal's d and 0.7 for a metal's p."}, "notes": ["Our DFT code projects the states on free atoms' orbitals, made orthogonal by Löwdin's method, and our own script averages over energy, so counts and shares are approximate.", "A shell's centre is the mean energy of the middle 80% of its filled states, over all its element's atoms, and its marks are the means around their 10% and 90% points. Its count includes its share of the bonds, so a formally empty shell has one too.", "Energies are from the Fermi level, and states are counted down to −12 eV, or −17 for La 5d, Sc 3d and Se 4p. A shell may have gaps between its marks, so its centre is a mean and needn't be a level. Weight in a distant band can pull a mark far out, and the centre too.", "Densities of states are of both spins, and are converged to about 5%, except beside narrow peaks and in dips. Those at the Fermi level are averaged over about 0.1 eV, so beside a steep edge they take in its tail.", "The rest of the states lies in shells that aren't named, such as most elements' outer s, or in no orbital, as between the atoms. Most metals' empty p shells aren't projected on, so their neighbours' counts and shares take in part of that weight.", "The d shells of La and Sc are wide enough to take in part of the neighbours' states, so their weight in the filled states and at the Fermi level can be too high.", "The f shell of La is empty in the free atom, so its count is mixed in from other states, and its weight in the filled states and at the Fermi level depends much on the projection.", "These states are calculated without spin–orbit coupling, which would split Se 4p."], "values": {"filled_shells": {"La 5d": {"electrons_per_atom": 2.2, "centre_eV": null, "lower_mark_eV": null, "upper_mark_eV": -0.3}, "La 4f": {"electrons_per_atom": 0.2, "centre_eV": -2.3, "lower_mark_eV": -4.8, "upper_mark_eV": -0.1}, "Sc 3d": {"electrons_per_atom": 1.8, "centre_eV": -2.96, "lower_mark_eV": null, "upper_mark_eV": -0.2}, "Se 4p": {"electrons_per_atom": 4.5, "centre_eV": -4.53, "lower_mark_eV": -5.6, "upper_mark_eV": -3.7}}, "states_at_the_fermi_level_per_eV_per_atom": 0.64, "mean_states_per_eV_per_atom_in_ranges_from_the_fermi_level": {"−1.5 to 0 eV": 0.32, "−0.3 to 0 eV": 0.52, "0 to 0.3 eV": 0.69, "0 to 1.5 eV": 1.27}, "shares_at_the_fermi_level_percent": {"La 5d": 57, "Sc 3d": 17, "La 4f": 15, "Se 4p": 5, "the rest": 6}, "states_at_the_fermi_level_per_eV_per_atom_of_its_element": {"La 5d": 0.87, "La 4f": 0.22, "Sc 3d": 1.28, "Se 4p": 0.07}}, "structure": {"cell": {"a": 7.326, "b": 12.689, "c": 7.332, "beta": 109.63}, "sites": [["La", "2a", 0, 0, 0], ["La", "4g", 0, 0.3257, 0], ["La", "4h", 0, 0.1658, 0.5], ["Sc", "2d", 0, 0.5, 0.5], ["Se", "4i", 0.2679, 0, 0.7432], ["Se", "8j", 0.2344, 0.3432, 0.7347]], "relaxed_in": "r²SCAN+rVV10", "starting_structure": "a calculated one from the Alexandria database"}, "ground_state": {"method": "r²SCAN+rVV10", "program": "our DFT code", "energy_above_hull_meV_per_atom": 40, "magnetic_order": "none"}, "notes_on_the_results": {"notes": ["Part of La 5d lies far down, among the s bands, which pull its lower mark down to −9.5 eV, and can pull its centre too, which comes out at −3.31 eV, so neither is given as a value.", "Part of Sc 3d lies far down, among the s bands, which pull its lower mark down to −7.1 eV, so that isn't given as a value.", "Within 1.5 eV of the Fermi level the density of states, per eV and atom and averaged over about 0.1 eV, is highest (3.68) at the upper end of that range. Within 1.5 eV of the Fermi level it is lowest (0.12) at the lower end of that range."]}, "run_times": {"this_property": ["Our DFT code, r²SCAN+rVV10 single point with density of states (12 atoms, 180 k-points, 1,210-point k-mesh for the density of states): 86 s on 16 vCPUs (Intel Xeon)."]}}